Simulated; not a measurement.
{"material": "amorphous Ge₂₅Sb₂₀Si₇Te₄₈", "nominal_atomic_percent": {"Ge": 25.0, "Sb": 20.0, "Si": 7.0, "Te": 48.0}, "how_its_cells_were_made": "A learned potential (a NEP) cooled 6 melts of about 100 atoms (starting temperature 1200 K) at 0.7 K/ps, under 0.3 GPa, and another, PET-MAD, annealed them. VASP, in r²SCAN+rVV10 without spin, then relaxed each glass's atoms and volume at 0 K. The melts were cooled under a load, which was chosen to bring six trial glasses near their measured densities. So fast a quench leaves more disorder than a real glass has, and the composition may really crystallise or unmix.", "cell": "Number 2 of 6. One cell's values scatter about the glass's.", "atoms_in_the_cell": {"Ge": 25, "Sb": 20, "Si": 7, "Te": 48}, "structure": {"method": "A learned potential's quench, last relaxed in r²SCAN+rVV10 by our DFT code.", "cubic_cell_side_angstrom": 14.854, "positions_angstrom": {"Ge": [[2.29, 2.25, 11.26], [1.07, 1.35, 13.2], [6.81, 14.02, 14.05], [10.25, 8.54, 0.12], [0.31, 6.92, 5.68], [2.42, 9.86, 3.54], [6.36, 5.39, 12.56], [10.37, 10.07, 3.82], [6.39, 12.06, 11.05], [9.35, 12.73, 8.27], [4.92, 4.03, 14.22], [11.35, 5.72, 10.23], [11.74, 4.73, 3.67], [8.82, 10.24, 7.83], [4.0, 7.14, 8.84], [2.12, 7.88, 2.11], [4.59, 7.94, 13.65], [3.33, 2.85, 7.5], [4.77, 7.38, 4.99], [11.78, 3.28, 10.06], [13.72, 8.2, 11.49], [5.45, 11.33, 6.72], [1.04, 7.69, 12.81], [1.45, 12.98, 5.93], [4.56, 14.72, 13.25]], "Sb": [[9.48, 4.63, 7.31], [12.13, 7.2, 8.0], [2.31, 11.28, 13.43], [4.38, 6.55, 1.51], [14.38, 3.61, 13.34], [8.69, 14.1, 6.0], [6.83, 4.43, 4.05], [7.36, 11.47, 13.5], [0.31, 11.53, 3.96], [4.75, 10.9, 2.68], [13.99, 14.22, 0.43], [6.15, 8.38, 2.94], [10.6, 4.19, 14.3], [0.14, 0.51, 6.28], [10.22, 12.94, 1.04], [8.77, 6.09, 9.75], [8.82, 0.66, 13.17], [4.78, 10.48, 14.65], [3.98, 5.04, 4.02], [0.71, 4.42, 10.84]], "Si": [[11.74, 0.84, 3.42], [10.48, 6.71, 3.2], [12.66, 11.04, 9.54], [5.82, 1.45, 1.97], [14.32, 10.3, 8.01], [2.69, 0.34, 14.7], [6.94, 4.58, 6.65]], "Te": [[3.92, 13.34, 5.17], [14.79, 7.92, 8.93], [11.86, 2.14, 12.42], [9.36, 7.86, 5.12], [12.87, 4.45, 1.29], [3.04, 9.02, 11.56], [10.8, 9.33, 9.74], [1.47, 11.78, 8.3], [7.17, 7.84, 12.92], [6.49, 13.9, 1.79], [13.22, 4.86, 5.85], [6.27, 7.01, 7.19], [13.59, 9.78, 5.62], [11.8, 13.35, 9.07], [4.86, 2.17, 11.99], [9.97, 2.12, 8.51], [13.86, 10.84, 11.75], [7.73, 11.59, 5.1], [10.19, 2.69, 4.22], [14.09, 2.78, 9.03], [0.75, 9.15, 0.19], [12.12, 8.38, 2.23], [2.18, 2.14, 5.26], [6.6, 10.07, 9.36], [12.79, 11.74, 0.99], [3.83, 13.01, 11.36], [8.96, 6.36, 1.19], [8.76, 10.33, 1.58], [1.95, 13.09, 1.07], [2.36, 5.29, 7.64], [6.21, 1.73, 4.42], [5.63, 13.88, 7.61], [2.86, 8.88, 5.91], [11.28, 0.88, 0.89], [5.92, 2.75, 8.01], [7.66, 14.09, 9.92], [7.17, 2.89, 0.42], [4.48, 5.34, 10.7], [14.27, 0.9, 3.52], [11.89, 6.29, 12.77], [0.64, 6.06, 3.19], [3.34, 2.03, 1.57], [1.92, 5.47, 13.89], [2.48, 0.88, 9.04], [10.13, 12.97, 12.99], [8.32, 3.98, 11.49], [14.56, 14.14, 12.46], [11.14, 13.52, 4.59]]}}, "density": {"method": "The volume that VASP's r²SCAN+rVV10 gave after the learned potential's quench.", "known_error": "It was about 4% under the measured density in 32 chalcogenide glasses and films.", "g_per_cm3": 5.36}, "thermal_conductivity": {"method": "Calculated by the harmonic theory of Allen and Feldman, in r²SCAN+rVV10 without spin, by our plane-wave PAW DFT code. That relaxed the cell's atoms again at its volume, to 0.003 eV/Å, and found its force constants by perturbation theory, at 300 eV and Γ. They were interpolated to 4×4×4 wavevectors. The long-ranged forces of the Born charges are left out in this cell, where the filled and empty levels at that k-point, which may be a defect's, lie within 0.5 eV, and the levels there are smeared by 0.05 eV. A mode's diffusivity sums its couplings to the others by the heat flux, and we gave that sum's delta function a Gaussian's standard deviation of 0.31 meV, which is four spacings of the lower half of the modes. The modes have Bose–Einstein statistics, and the structure is frozen at every temperature. Anharmonicity, the long free paths of sound waves, any electrons' heat and a film's interfaces are left out.", "known_error": "It usually reads low, and it failed its check on changes. For about 35 chalcogenide glasses and films at room temperature, it gave a median of about 0.75 of the measured value, and 0.6 to 1.15 for eight in ten. Most bulk selenides read about 0.7, as did Ge₂Sb₂Te₅, the best-measured film, while one laboratory's films and two Te-rich glasses mostly read high. It followed the changes among bulk Ge–Ga–Se glasses, but among like tellurides it did worse than assuming none. Other temperatures are unchecked, and many such glasses soften or crystallise below 600 K.", "at_300_k_w_per_m_k": 0.132, "along_x_y_and_z_at_300_k_w_per_m_k": [0.129, 0.13, 0.137], "by_temperature_w_per_m_k": {"100 K": 0.124, "150 K": 0.129, "200 K": 0.13, "250 K": 0.131, "300 K": 0.132, "400 K": 0.132, "500 K": 0.132, "600 K": 0.132}}, "run_times": ["r²SCAN+rVV10 relaxation, perturbation theory and Allen–Feldman sums in our DFT code (100 atoms): 1,090 s on 16 vCPUs (AMD EPYC)."]}